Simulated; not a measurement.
{"formula": "RbTl2UBr6", "space_group": "R3", "property": "magnetic ordering temperature, exchange couplings and magnons", "method": {"name": "r²SCAN+U (U = 1 eV on uranium) fit to collinear orders' energies, with a classical Monte Carlo", "program": "The DFT code and UppASD 6.0.2", "known_error": "Our tests had too few crystals with such spins to give its error."}, "notes": ["These values belong to the calculated collinear order, which may well not be the real one, and another order would have others.", "The couplings are from the energies of collinear orders, with the relaxed crystal held. 10 runs were made, in cells of up to 40 atoms. The k-meshes have 6 to 16 points.", "The remaining notes are on the crystal's structure and ground state.", "The ground state's moments on uranium are the spins alone, without the orbital moments that spin–orbit coupling brings. The real moments on uranium, and their order, may be quite different, or they may vanish.", "In our tests on UO₂, CeO₂ and CeF₃, the gap in r²SCAN+U was about 1 to 3 eV too narrow (against the measured gaps in Chen and Kaltsoyannis, J. Phys. Chem. C 126, 11426, 2022; Lukens et al., Chemical Science, 2023; and Itoh et al., Journal of Luminescence, 2009).", "With spin–orbit coupling a gap in r²SCAN+U is usually too narrow, so it needn't be nearer the real one than the gap without.", "r²SCAN+U can choose the wrong magnetic order, or give one to a crystal that really has none."], "caution": "Some of these results are doubtful; see the notes after them.", "structure": {"cell": {"a": 8.295, "c": 21.027}, "sites": [["Rb", "3a", 0, 0, 0], ["Tl", "3a", 0, 0, 0.2055], ["Tl", "3a", 0, 0, 0.7176], ["U", "3a", 0, 0, 0.5114], ["Br", "9b", -0.0032, 0.725, 0.6006], ["Br", "9b", 0.0563, 0.3463, 0.1056]], "relaxed_in": "r²SCAN+U (U = 1 eV on uranium)", "starting_structure": "a calculated one from the Alexandria database"}, "values": {"curie_temperature_K": null}, "ground_state": {"method": "r²SCAN+U", "program": "dft", "energy_above_hull_meV_per_atom": 39, "magnetic_order": "ferromagnetic", "kind_of_order_is_decided_in_this_method": false}, "notes_on_the_results": {"notes": ["Because of the f moments of U, none of the figures below is given as a value.", "They are fitted to E = −Σ J e·e over pairs of unit vectors, so a positive J favours parallel spins. There are 2 couplings, out to 8.5 Å, which take in those of longer bonds. The fit misses the energies by 0.00 meV per spin, where those energies span 0.06 meV per spin. The spins are U 3.0 μB, by the orders' net moments. Spin–orbit coupling is left out, and the functional describes the f moments of U badly, so what follows may be far from the truth.", "No coupling reaches 0.01 meV, so its spins are as good as free, and there are no values.", "The remaining notes are on the crystal's structure and ground state.", "The magnetic order is undecided, since the lowest states are too close to rank with confidence. The spins lie 8.3 Å or more apart and hardly couple, so they would be paramagnetic at all but the lowest temperatures.", "The gap depends on the order: in r²SCAN+U and on the same k-points, another state, with opposed spins and no net moment, has a gap that is 0.08 eV wider."]}, "run_times": {"this_property": ["r²SCAN+U single point, 8 runs (spin-polarised): from 22 s (20 atoms, 12 k-points) to 3.6 min (40 atoms, 6 k-points) on 16 vCPUs, summing to 9.4 min.", "r²SCAN+U single point, 2 runs (20 atoms, 16 k-points, spin-polarised): 41 s to 3.6 min each on 4 vCPUs.", "Together these used 2.8 vCPU-hours."]}}